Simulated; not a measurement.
{"material": "amorphous Al₇₄Si₁₈B₈ oxynitride with 34% N", "nominal_atomic_percent": {"Al": 31.37, "B": 3.39, "N": 19.59, "O": 38.02, "Si": 7.63}, "how_its_cells_were_made": "The learned potential PET-MAD-S 1.6 cooled 6 melts of about 100 atoms (starting temperature 3800 to 4300 K) at 100 to 120 K/ps, with its pressure corrected to DFT's, to 45% of their starting temperature, and then to 300 K in a few ps. VASP, in r²SCAN+rVV10 without spin, then relaxed each glass's atoms and volume at 0 K. Springs kept the hot anions from pairing. So fast a quench leaves more disorder than a real glass has, and the composition may really crystallise or unmix.", "caution": "Some of these results are doubtful; see the notes after them.", "cell": "Number 6 of 6. One cell's values scatter about the glass's.", "atoms_in_the_cell": {"Al": 30, "B": 3, "N": 19, "O": 37, "Si": 8}, "structure": {"method": "A learned potential's quench, last relaxed in r²SCAN+rVV10 by our DFT code.", "cubic_cell_side_angstrom": 10.312, "positions_angstrom": {"Al": [[4.28, 6.06, 0.95], [3.68, 1.31, 0.2], [0.9, 2.11, 0.88], [3.28, 4.84, 8.35], [4.77, 8.82, 7.33], [7.93, 7.36, 5.29], [1.51, 1.33, 3.36], [1.1, 9.19, 1.3], [5.24, 2.98, 6.74], [0.4, 7.22, 3.76], [5.78, 9.27, 0.25], [8.73, 1.83, 3.64], [9.94, 2.77, 8.07], [1.71, 7.56, 6.91], [2.89, 9.37, 9.06], [3.2, 4.11, 3.74], [8.34, 2.77, 0.49], [6.66, 6.75, 0.68], [8.06, 4.16, 5.42], [2.3, 5.61, 5.51], [2.58, 4.34, 0.87], [8.57, 5.21, 2.53], [2.62, 8.64, 4.03], [9.14, 5.38, 7.41], [3.73, 1.26, 4.83], [5.26, 10.03, 2.86], [8.19, 8.42, 2.51], [9.84, 0.86, 6.05], [5.41, 5.63, 6.12], [6.96, 7.28, 8.15]], "B": [[6.38, 1.86, 9.64], [5.31, 7.66, 4.21], [7.46, 0.53, 1.34]], "N": [[7.24, 0.61, 10.06], [5.43, 0.89, 4.25], [1.52, 4.29, 4.65], [3.68, 1.98, 6.49], [7.31, 8.0, 9.85], [4.42, 8.47, 3.65], [1.73, 7.34, 5.1], [9.48, 9.34, 9.0], [3.57, 5.01, 2.22], [1.32, 0.57, 1.7], [7.54, 5.6, 8.27], [9.81, 1.98, 9.87], [8.76, 3.74, 3.78], [10.22, 5.74, 2.92], [7.1, 3.07, 9.48], [6.9, 9.61, 1.96], [5.03, 4.46, 7.86], [8.09, 1.62, 1.93], [6.24, 6.91, 4.81]], "O": [[2.43, 5.96, 7.26], [2.31, 3.4, 8.38], [2.47, 0.05, 4.41], [3.23, 5.51, 9.96], [5.87, 5.31, 0.12], [0.04, 7.2, 7.52], [4.52, 0.07, 1.21], [9.47, 8.76, 1.29], [0.91, 4.49, 0.58], [2.68, 0.83, 8.94], [1.87, 8.61, 10.17], [9.13, 3.64, 6.72], [8.05, 8.14, 6.94], [0.62, 2.94, 2.51], [10.04, 4.56, 8.72], [0.88, 1.77, 7.11], [8.7, 4.52, 0.84], [5.13, 7.59, 0.95], [9.0, 8.09, 4.05], [6.33, 4.15, 5.65], [7.63, 6.7, 2.13], [2.93, 8.76, 7.38], [8.06, 0.78, 5.04], [5.38, 7.16, 7.35], [1.43, 8.27, 2.75], [10.3, 9.5, 6.35], [9.75, 6.73, 10.12], [3.96, 5.12, 5.15], [2.64, 2.63, 0.63], [5.92, 9.62, 6.35], [8.88, 1.18, 7.64], [5.05, 1.82, 9.6], [3.06, 2.34, 3.6], [6.46, 1.79, 6.75], [8.69, 5.85, 5.72], [0.01, 1.35, 4.4], [4.71, 9.24, 9.08]], "Si": [[6.39, 4.55, 8.96], [9.0, 8.17, 10.13], [0.26, 4.2, 3.56], [2.46, 1.98, 7.64], [8.84, 0.65, 9.18], [9.55, 8.63, 7.44], [9.97, 5.15, 10.24], [6.45, 0.68, 5.59]]}}, "density": {"method": "The volume that VASP's r²SCAN+rVV10 gave after the learned potential's quench.", "known_error": "It was 4% from the measured density (root mean square) in 45 oxide glasses and dense films.", "g_per_cm3": 2.91}, "thermal_conductivity": {"method": "Calculated by the harmonic theory of Allen and Feldman, in r²SCAN+rVV10 without spin, by our plane-wave PAW DFT code. That relaxed the cell's atoms again at its volume, to 0.003 eV/Å, and found its force constants by perturbation theory, at 500 eV and Γ. They were interpolated to 4×4×4 wavevectors, with the long-ranged forces of the Born charges. A mode's diffusivity sums its couplings to the others by the heat flux, and we gave that sum's delta function a Gaussian's standard deviation of 1.7 meV, which is four spacings of the lower half of the modes. The modes have Bose–Einstein statistics, and the structure is frozen at every temperature. Anharmonicity, the long free paths of sound waves, any electrons' heat and a film's interfaces are left out.", "known_error": "It usually reads low, and it failed its check on films. For about 55 bulk oxide glasses at room temperature, it gave a median 0.8 of the measured value, and 0.65 to 1.1 for eight in ten. About a quarter of those were measured as diffusivities, which we multiplied by our own heat capacities. For 19 oxide and nitride films the median was 0.8 too, but that range was 0.5 to 1.6, and it predicted the changes between one laboratory's films no better than assuming none. In–Zn and In–Ga–Zn oxides read 0.45 to 0.75, and no oxide of Hf or Zr could be checked. Other temperatures are nearly unchecked, and the cold values can be much lower still, as Si₃N₄'s was at 100 K.", "at_300_k_w_per_m_k": 1.3, "along_x_y_and_z_at_300_k_w_per_m_k": [1.27, 1.29, 1.33], "by_temperature_w_per_m_k": {"100 K": 0.503, "150 K": 0.793, "200 K": 1.01, "250 K": 1.18, "300 K": 1.3, "400 K": 1.45, "500 K": 1.54, "600 K": 1.6}}, "dielectric_response": {"method": "Perturbation theory in r²SCAN+rVV10 by our DFT code, on a shifted 2×2×2 mesh, with the ions' part from the harmonic modes at Γ. One soft mode can dominate that part in a cell.", "known_error": "These weren't themselves checked against measurements. In 356 oxide cells both constants were a median 2% above those of a method in VASP, whose static constant erred by about 25% against measured oxides. That one was 1.6 to 1.8 times too high for five of nine films with much La or Zr, and only 0.4 to 0.6 of the four highest measured constants, those of Nb₂O₅, SrTa₂O₆, LaLuO₃ and a bismuth borate.", "electronic_dielectric_constant": 3.15, "static_dielectric_constant": 7.83, "mean_born_charges_e": {"Al": 2.72, "B": 1.75, "N": -2.17, "O": -1.91, "Si": 3.13}}, "notes_on_the_results": {"caution": ["In this cell, as last relaxed in r²SCAN+rVV10 by our DFT code, boron has only two neighbours within 2 Å at 1 of 3 sites. The learned potential's fast quench often leaves such atoms, which a real glass needn't have. In r²SCAN+rVV10, cells with them typically have a harmonic mode at 1,800 to 2,100 cm⁻¹, which cells without them lack."]}, "run_times": ["r²SCAN+rVV10 relaxation, perturbation theory with a field and Allen–Feldman sums in our DFT code (97 atoms): 317 s on 16 vCPUs (AMD EPYC)."]}